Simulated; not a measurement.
{"formula": "C12H38B4N2O6", "space_group": "P-1", "property": "refractive index and optical absorption", "method": {"name": "r²SCAN+rVV10 by independent particles, moved to HSE06's gap, without excitons, local fields, phonons or spin–orbit coupling", "program": "dft", "known_error": "In our tests on three crystals of molecules or rare-gas atoms the refractive index was 6 to 9% too high, partly because their relaxed cells are denser than the measured ones."}, "notes": ["The onsets rest on HSE06's gap, which is too narrow in such crystals, and leave out excitons, which lower a real edge and so take back much of that error, or reverse it. In our two tests, that gap lay 0.3 and 0.4 eV above the measured edge of absorption.", "Coordinates of k are in the reciprocal axes of the conventional cell.", "The remaining notes are on the crystal's structure and ground state.", "In a crystal of molecules, the gap in r²SCAN+rVV10 was typically 35 to 45% narrower than by G₀W₀ in our tests."], "values": {"refractive_index_at_long_wavelengths": 1.56, "electronic_permittivity": 2.43, "refractive_index_at_589_nm": 1.57, "refractive_index_at_589_nm_by_polarisation": {"at 46° from b": 1.55, "at 29° from a": 1.57, "at 25° from c": 1.59}, "birefringence_at_long_wavelengths": 0.036, "birefringence_at_589_nm": 0.037, "abbe_number": 68, "onset_of_direct_absorption_at_1_per_μm_eV": 7.4, "onset_above_band_gap_eV": 0.2, "onset_of_direct_absorption_at_10_per_μm_eV": 7.75, "direct_absorption_at_589_nm_per_μm": 0, "efficiency_of_an_ideal_solar_cell_0.5_μm_thick_by_direct_absorption_percent": 0.0}, "structure": {"cell": {"a": 8.356, "b": 8.286, "c": 8.762, "alpha": 116.97, "beta": 97.39, "gamma": 108.24}, "sites": [["C", "2i", 0.0496, 0.2802, 0.0523], ["C", "2i", 0.1348, 0.7314, 0.991], ["C", "2i", 0.2634, 0.2858, 0.2593], ["C", "2i", 0.29, 0.2494, 0.4115], ["C", "2i", 0.3065, 0.3824, 0.718], ["C", "2i", 0.3108, 0.562, 0.8791], ["H", "2i", 0.0625, 0.1625, 0.9346], ["H", "2i", 0.0692, 0.7178, 0.6422], ["H", "2i", 0.1163, 0.8641, 0.4429], ["H", "2i", 0.1461, 0.4257, 0.0854], ["H", "2i", 0.1714, 0.7458, 0.123], ["H", "2i", 0.1848, 0.1073, 0.3759], ["H", "2i", 0.1961, 0.2463, 0.6869], ["H", "2i", 0.2115, 0.6131, 0.5896], ["H", "2i", 0.2305, 0.8631, 0.9988], ["H", "2i", 0.2945, 0.1831, 0.1469], ["H", "2i", 0.2917, 0.7328, 0.3812], ["H", "2i", 0.2999, 0.0643, 0.8391], ["H", "2i", 0.3536, 0.439, 0.3044], ["H", "2i", 0.3563, 0.5614, 1.0025], ["H", "2i", 0.3626, 0.988, 0.612], ["H", "2i", 0.4061, 0.6994, 0.8952], ["H", "2i", 0.4184, 0.241, 0.4376], ["H", "2i", 0.4308, 0.3664, 0.7465], ["H", "2i", 0.4794, 0.9387, 0.7888], ["B", "2i", 0.2226, 0.8117, 0.4868], ["B", "2i", 0.3402, 0.9397, 0.7368], ["O", "2i", 0.0845, 0.2559, 0.2021], ["O", "2i", 0.1381, 0.5559, 0.8535], ["O", "2i", 0.2868, 0.4089, 0.5685], ["N", "2i", 0.1843, 0.7318, 0.6115]], "relaxed_in": "r²SCAN+rVV10", "starting_structure": "a measured one from the Crystallography Open Database"}, "ground_state": {"method": "r²SCAN+rVV10", "program": "dft", "energy_above_hull_meV_per_atom": 326, "magnetic_order": "none"}, "notes_on_the_results": {"notes": ["Every transition is moved up by 1.22 eV, which makes the least direct gap 7.22 eV, as in HSE06. The band gap in HSE06 is 7.19 eV, and without phonons nothing is absorbed between the two.", "The transition across r²SCAN+rVV10's least direct gap, at the zone-boundary point k = (0, 0.5, −0.5), is forbidden or nearly so: its Kane energy 2|p|²/m is under 0.01 eV. The first transition at that point whose mean Kane energy is 1 eV or more lies 2.13 eV higher.", "Some polarisation reaches 1 per μm at 7.35 eV, and at 7.47 eV all of them do, a spread of 0.12 eV. The first polarisation lies at 34° from c and the last at 42° from a, 79° apart.", "Up to 14 eV, the mean ε₂, smoothed by 0.1 eV, has peaks of 0.83 at 8.0 eV, 2.5 at 10.1 eV and 3.1 at 12.5 eV.", "The remaining notes are on the crystal's structure and ground state.", "Its volume ends 7% smaller than in the measured structure from which it began. The calculation leaves out thermal and zero-point expansion."]}, "run_times": {"this_property": ["HSE06 single point with band energies (62 atoms, 18 k-points, bands at 7 k-points): 31 s on 16 vCPUs (AMD EPYC).", "r²SCAN+rVV10 single point with independent-particle optics (62 atoms, 48 k-points, 211 bands, k·p interpolation between the k-points): 95 s on 16 vCPUs (Intel Xeon).", "r²SCAN+rVV10 single point with independent-particle optics (62 atoms, 48 k-points, 1 k-point for the optics, 99 empty bands): 25 s on 16 vCPUs (AMD EPYC).", "Together these used 40 vCPU-minutes."]}}